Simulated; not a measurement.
{"formula": "Sr2ZnZrS5", "space_group": "Cmc2_1", "property": "electronic permittivity and Born charges", "method": {"name": "HSE06 perturbation theory, with the ions held, on the structure from r²SCAN", "program": "dft", "known_error": "In our tests of HSE06 on 19 crystals without moments, the electronic permittivity was typically 2% from the measured one, and at worst 35% too low."}, "notes": ["The indices and the reflectance, at normal incidence, hold well below the gap and above the vibrations, and the polarisability is by Clausius and Mossotti's relation. A single permittivity is a mean over directions, and the single index and the reflectance follow from the mean electronic permittivity. The principal indices are listed lowest first, and the birefringence is their spread.", "Tensors have x along a and y in the plane of a and b, and a Born tensor is that of the atom at its site's listed position, with a row for each direction of the field. An element's sites are numbered in the structure's order.", "The structure's stability wasn't tested in HSE06.", "The remaining notes are on the crystal's structure and ground state.", "The gap in r²SCAN is typically 20 to 30% too narrow, by our tests."], "caution": "Some of these results are doubtful; see the notes after them.", "values": {"electronic_permittivity": 5.68, "refractive_index": 2.38, "principal_refractive_indices": [2.279, 2.384, 2.483], "birefringence": 0.204, "reflectance_below_the_gap": 0.167, "electronic_polarisability_Å3_per_formula_unit": 30.0, "electronic_permittivity_tensor": [[6.17, 0, 0], [0, 5.68, 0], [0, 0, 5.2]], "born_charges_e": [{"site": "Sr1", "mean": 2.67, "tensor": [[2.35, 0, 0], [0, 2.86, 0.5], [0, 0.33, 2.79]]}, {"site": "Sr2", "mean": 2.62, "tensor": [[2.41, 0, 0], [0, 2.65, -0.5], [0, 0, 2.81]]}, {"site": "Zn", "mean": 1.81, "tensor": [[2.05, 0, 0], [0, 1.74, 0.45], [0, 0.34, 1.63]]}, {"site": "Zr", "mean": 5.03, "tensor": [[6.96, 0, 0], [0, 5.0, 0.1], [0, -0.13, 3.13]]}, {"site": "S1", "mean": -2.23, "tensor": [[-2.24, 0, 0], [0, -2.96, -0.12], [0, 0.01, -1.49]]}, {"site": "S2", "mean": -2.63, "tensor": [[-3.97, 0, 0], [0, -1.38, 0.06], [0, -0.05, -2.55]]}, {"site": "S3", "mean": -2.6, "tensor": [[-3.62, 0, 0], [0, -1.84, -0.05], [0, -0.06, -2.32]]}, {"site": "S4", "mean": -2.44, "tensor": [[-1.9, 0, 0], [0, -3.41, -0.06], [0, -0.06, -2.0]]}, {"site": "S5", "mean": -2.23, "tensor": [[-2.04, 0, 0], [0, -2.66, -0.08], [0, -0.11, -1.99]]}]}, "structure": {"cell": {"a": 3.896, "b": 17.251, "c": 12.275}, "sites": [["Sr", "4a", 0, 0.1079, 0], ["Sr", "4a", 0, 0.1251, 0.371], ["Zn", "4a", 0, 0.4451, 0.237], ["Zr", "4a", 0, 0.2106, 0.6656], ["S", "4a", 0, 0.0595, 0.6343], ["S", "4a", 0, 0.2851, 0.0246], ["S", "4a", 0, 0.3045, 0.3075], ["S", "4a", 0, 0.3546, 0.6798], ["S", "4a", 0, 0.4999, 0.4029]], "relaxed_in": "r²SCAN", "starting_structure": "a calculated one from the Alexandria database"}, "ground_state": {"method": "r²SCAN", "program": "dft", "energy_above_hull_meV_per_atom": 20, "magnetic_order": "none"}, "notes_on_the_results": {"notes": ["Where the gap without exact exchange is narrow or closed, as it is here, HSE06's electronic permittivity can be far off."]}, "run_times": {"this_property": ["HSE06 single point (18 atoms, 20 k-points): 28 s on 16 vCPUs (AMD EPYC).", "HSE06 DFPT permittivity and Born charges with their ground state (18 atoms, 20 k-points, further k-points of its own for the field's response): 2.7 min on 32 vCPUs (AMD EPYC).", "Together these used 93 vCPU-minutes."]}}